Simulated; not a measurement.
{"film": "amorphous InGaZnO₄", "defect": "an oxygen vacancy", "method": "Plane-wave PAW DFT in VASP 6.6.1, with the potentials In_d, Ga_d_GW, Zn, O and H, at 450 eV, in a periodic amorphous cell of about 72 metal atoms, made self-consistent at the one k-point (¼, ¼, ¼). Each run begins with a rough one in PBEsol, which in a charged cell gives a BRMIX warning, as it starts from neutral atoms. Every run is a single point at a structure that r²SCAN relaxed in our DFT code, in a cell that a learned potential had quenched. A defect's structure is a minimum from a search about one site. It needn't be the lowest there, nor its charge the stable one. The cell has one defect for about 100 O, and a uniform background cancels any charge. Its O are matched to the perfect film's by the least movement, which also names any vacant site, and a distance from the defect is from the nearest of that site and its H. The O K edge is the absorption of X-rays by one O's 1s electron, in the dipole approximation, as the mean of three polarisations. The cell is made self-consistent, without spin, with a whole 1s electron or half of one taken from that O and from the cell, in the meta-GGA r²SCAN or LAK. With that density held, the empty levels are found at four special k-points. A line's energy is its level, plus the cost in total energy of the whole hole in the same functional, plus one constant for each method, which puts crystalline ZnO's highest peak at 537.6 eV, the median of seven published spectra, which span 1.1 eV. Lines are Gaussians, 1 eV wide at half height, and there are no vibrations or excitations of a second electron. Everything is for 528 to 548 eV. The edge is where the cross-section first reaches 0.25 Mb, the mean energy is weighted by it, and a peak is a maximum that stands out by 3% of the highest. An initial-state shift is the depth of r²SCAN's 1s level with no hole, less the mean in the perfect cell. For that, the levels of the half of the atoms that lie furthest from the defect are aligned with the perfect cell's. The O is the hydroxyl's, or at a vacancy the one within 4 Å whose level the vacancy changes most, up or down. It's compared with the O at the same site of the perfect film. A film's spectrum would be the mean over all its O. In, Ga and Zn count as bonded to O within 2.65, 2.35 and 2.5 Å, and to H within 2.45, 2.2 and 2.25, and H to O within 1.3.", "film's_making": "The film is modelled by 8 cubic, periodic and stoichiometric cells of 168 atoms, with no surface and no hydrogen of their own. A learned potential cooled each from a melt, at 10 K/ps from 1,900 to 700 K, at no pressure. r²SCAN relaxed the cells to zero pressure, though a cube keeps a shear stress of about 1 GPa, and aged them: it put a vacancy (neutral, and +2) or a proton at each O, or a hydride beside each metal atom, relaxed, undid that and relaxed again, and kept any form that was over 0.04 eV lower with no O–O or metal–metal bond. A wider search can still find lower ones. A sputtered or ALD film isn't made so, and its structure may differ.", "known_errors": "At three sites in r²SCAN with a whole hole, a 3×3×3 mesh in place of the four k-points changed the cross-section by 1% on average, and moved the edge and peaks by at most 0.1 eV, though a faint peak can come or go. No larger cell was tried, and no second code has repeated a spectrum.", "lab_check": "Six measured peaks of crystalline β-Ga₂O₃, In₂O₃ and Mg(OH)₂ were compared with our nearest ones. On the scale that we had fixed beforehand, from the highest peaks of ZnO and MgO, r²SCAN's with a whole hole were 1.0 eV off on average, or 30% of the peaks' spacing, which misses our bar of 15%. That matched different peaks of MgO, so after seeing the spectra we set the scale here on ZnO alone. On it the miss is 0.5 eV (15%) with a whole hole in either functional, which is no fresh test. Half a hole does as well on the oxides, but gives no separate first peak in the hydroxide. The heights weren't checked, and we found no measured spectrum of a film like these or of a defect.", "series": "O K edges: oxygen vacancies in amorphous InGaZnO₄", "cell": {"name": "cell 8, site 155", "atoms_with_no_defect": "In24 Ga24 Zn24 O96", "side_Å": 12.92, "film's_density_g/cm³": 5.84}, "charge": "0", "metals_about_the_vacant_site_in_the_perfect_film": "In3Zn", "atoms_within_4_Å_of_the_defect_or_described_below,_by_their_numbers_in_this_cell,_xyz_in_Å": "the vacant site: 0.00 0.00 0.00; In 21: -0.16 0.64 -1.36; In 23: 1.63 -1.21 -0.24; In 8: -2.14 -1.14 0.03; Zn 65: -0.68 0.51 2.33; O 115: -2.30 0.94 -0.81; O 118: -1.29 -1.04 -2.14; O 112: 1.09 -0.38 2.45; O 160: -0.78 -2.70 -0.26; O 150: -0.11 2.76 -0.93; O 96: -1.17 2.24 1.66; Zn 67: 0.51 2.92 1.00; O 108: -2.36 -0.53 2.03; O 89: 2.27 2.05 1.48; O 155: 1.01 0.59 -3.21; O 106: 3.30 -0.19 -1.17; O 102: 1.52 -2.58 -1.99; Ga 31: -0.50 -2.78 -2.24; Zn 69: -2.22 2.84 -0.11; Zn 68: 3.38 1.53 -0.07; O 154: 2.72 -2.42 0.94; Ga 41: 2.33 0.92 2.93; O 86: 2.67 2.35 -1.68", "O": "atom 112", "is": "the most changed O within 4 Å", "neighbours_(and_how_many_O_each_metal_has)": "Ga at 1.86 Å (4 O), Zn at 1.99 Å (4 O), In at 2.14 Å (6 O)", "from_the_defect_Å": 2.71, "in_the_perfect_film": "Ga at 1.84 Å (4 O), Zn at 2.04 Å (5 O), In at 2.13 Å (6 O)", "moved_from_there_Å": 0.18, "initial-state_shift_in_r²SCAN_eV": 0.35, "of_which_the_change_from_the_perfect_film_eV": 0.31, "absorption_in_the_perfect_film": {"cross-section_in_Mb_at_every_0.5_eV_from_528_eV": {"r²SCAN, whole hole": "0.00 0.00 0.00 0.00 0.01 0.05 0.11 0.20 0.37 0.61 0.84 0.97 1.06 1.07 0.85 0.59 0.52 0.51 0.52 0.62 0.69 0.64 0.60 0.61 0.57 0.52 0.53 0.54 0.50 0.44 0.40 0.39 0.39 0.38 0.39 0.40 0.41 0.44 0.46 0.44 0.43", "r²SCAN, half a hole": "0.00 0.00 0.00 0.00 0.02 0.08 0.15 0.26 0.40 0.59 0.78 0.90 1.02 1.10 0.96 0.79 0.68 0.65 0.73 0.81 0.80 0.73 0.70 0.73 0.69 0.66 0.68 0.65 0.58 0.52 0.48 0.46 0.45 0.46 0.47 0.47 0.50 0.53 0.52 0.51 0.51", "LAK, whole hole": "0.00 0.00 0.00 0.00 0.01 0.06 0.12 0.21 0.39 0.63 0.83 0.95 1.04 1.02 0.80 0.57 0.51 0.48 0.49 0.59 0.67 0.63 0.59 0.59 0.55 0.50 0.51 0.51 0.47 0.41 0.38 0.38 0.38 0.38 0.40 0.40 0.40 0.44 0.46 0.45 0.43"}, "peaks_in_eV_(and_Mb)": {"r²SCAN, whole hole": "534.3 (1.09), 538.0 (0.69)", "r²SCAN, half a hole": "534.4 (1.10), 537.7 (0.82)", "LAK, whole hole": "534.2 (1.05), 538.0 (0.67)"}, "edge_eV": {"r²SCAN, whole hole": 531.68, "r²SCAN, half a hole": 531.48, "LAK, whole hole": 531.64}, "mean_energy_eV": {"r²SCAN, whole hole": 538.69, "r²SCAN, half a hole": 538.88, "LAK, whole hole": 538.68}}, "absorption_with_the_defect": {"cross-section_in_Mb_at_every_0.5_eV_from_528_eV": {"r²SCAN, whole hole": "0.00 0.00 0.00 0.00 0.00 0.04 0.16 0.24 0.36 0.58 0.85 1.02 1.07 1.11 0.91 0.65 0.55 0.53 0.54 0.60 0.66 0.65 0.62 0.59 0.53 0.46 0.44 0.42 0.42 0.43 0.39 0.36 0.35 0.36 0.37 0.36 0.38 0.42 0.47 0.49 0.47", "r²SCAN, half a hole": "0.00 0.00 0.00 0.00 0.02 0.10 0.20 0.28 0.39 0.53 0.78 0.98 1.09 1.13 1.01 0.83 0.75 0.71 0.74 0.78 0.81 0.79 0.74 0.71 0.65 0.60 0.55 0.53 0.52 0.49 0.45 0.43 0.42 0.42 0.41 0.42 0.45 0.49 0.54 0.55 0.51", "LAK, whole hole": "0.00 0.00 0.00 0.00 0.01 0.06 0.17 0.24 0.37 0.60 0.85 0.98 1.04 1.07 0.86 0.62 0.54 0.51 0.51 0.57 0.64 0.65 0.61 0.57 0.51 0.45 0.42 0.40 0.40 0.40 0.38 0.35 0.34 0.36 0.37 0.36 0.38 0.43 0.47 0.49 0.46"}, "peaks_in_eV_(and_Mb)": {"r²SCAN, whole hole": "534.4 (1.11), 538.2 (0.66)", "r²SCAN, half a hole": "534.4 (1.13), 538.1 (0.81), 547.3 (0.55)", "LAK, whole hole": "534.3 (1.08), 538.3 (0.65)"}, "edge_eV": {"r²SCAN, whole hole": 531.56, "r²SCAN, half a hole": 531.33, "LAK, whole hole": 531.56}, "mean_energy_eV": {"r²SCAN, whole hole": 538.53, "r²SCAN, half a hole": 538.67, "LAK, whole hole": 538.53}}, "change_from_the_perfect_film_eV": {"edge": {"r²SCAN, whole hole": -0.12, "r²SCAN, half a hole": -0.15, "LAK, whole hole": -0.08}, "mean energy": {"r²SCAN, whole hole": -0.16, "r²SCAN, half a hole": -0.21, "LAK, whole hole": -0.15}}, "run_times": ["r²SCAN ground state, with core levels and field gradients, in VASP, 2 runs (167 to 168 atoms): 492 to 703 s each on 16 vCPUs (AMD EPYC).", "r²SCAN single point with a core hole, and its absorption at that density, in VASP, 2 runs (167 to 168 atoms): 1,900 to 2,137 s each on 16 vCPUs (Intel Xeon).", "r²SCAN single point with half a core hole, and its absorption at that density, in VASP, 2 runs (167 to 168 atoms): 1,874 to 2,240 s each on 16 vCPUs (AMD EPYC, Intel Xeon).", "LAK single point with a core hole, and its absorption at that density, in VASP, 2 runs (167 to 168 atoms): 1,614 to 2,905 s each on 16 vCPUs (AMD EPYC, Intel Xeon).", "LAK ground state, with core levels and field gradients, in VASP, 2 runs (167 to 168 atoms): 578 to 1,145 s each on 16 vCPUs (AMD EPYC, Intel Xeon)."]}